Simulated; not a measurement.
{"formula": "CuTa2F12", "space_group": "P-1", "property": "magnetic ground state among collinear orders", "method": {"name": "r²SCAN+U+rVV10 (U = 3 eV on Cu)", "program": "dft", "known_error": "It can choose the wrong order, or give one to a crystal that really has none, and on three antiferromagnets of divalent Cu in our tests, r²SCAN with a U made the strongest coupling 1.3 to 1.9 times the measured one. Its competing phases and elements may have used one too. Put on one zero, their energies agreed within 0.13 meV per atom in nine of ten, but about one magnetic run in fifty ended in another state."}, "notes": ["The moments are spins alone, and a site's is that within a sphere whose radius is about 0.4 of its atom's shortest bond.", "A label such as F2 counts that element's sites, in the structure's order.", "The values with spin–orbit coupling rest on a further run, with no atom moved and the spins started along c. All the others leave it out.", "In our tests on five chlorides and bromides, the gap in r²SCAN with a U was up to 1.5 eV too narrow. We have tested no fluoride, whose gap may be several eV too narrow."], "caution": "Some of these results are doubtful; see the notes after them.", "structure": {"cell": {"a": 4.931, "b": 5.32, "c": 8.69, "alpha": 74.84, "beta": 88.76, "gamma": 63.41}, "sites": [["Cu", "1a", 0, 0, 0], ["Ta", "2i", 0.2251, 0.5144, 0.7284], ["F", "2i", 0.1937, 0.2582, 0.2823], ["F", "2i", 0.1877, 0.247, 0.9333], ["F", "2i", 0.1935, 0.2604, 0.6278], ["F", "2i", 0.2564, 0.737, 0.8715], ["F", "2i", 0.2928, 0.7434, 0.5485], ["F", "2i", 0.3449, 0.73, 0.2019]], "relaxed_in": "r²SCAN+U+rVV10 (U = 3 eV on Cu)", "starting_structure": "a guess, made by putting other elements into another crystal's structure, and relaxing or resizing it with learned potentials"}, "values": {"magnetic_order": "ferromagnetic", "kind_of_order_is_decided_in_this_method": false, "net_moment_μB_per_formula_unit": 1.0, "magnetisation_T": 0.06, "site_moments_μB": {"Cu": 0.83, "F2": 0.04}, "with_spin_orbit": {"sizes_of_spin_moments_μB": {"Cu": 0.83}, "net_spin_moment_μB_per_formula_unit": 1.0}, "without_it_on_the_same_k_points": {"sizes_of_spin_moments_μB": {"Cu": 0.83}, "net_spin_moment_μB_per_formula_unit": 1.0}}, "ground_state": {"method": "r²SCAN+U+rVV10", "program": "dft", "energy_above_hull_meV_per_atom": 0}, "notes_on_the_results": {"notes": ["The lowest orders that were compared lie within 1 meV per magnetic atom of each other, so in this method the crystal would order only below about 10 K, if at all, unless other pairs of spins couple more strongly.", "The magnetic order is undecided, since the lowest states are too close to rank with confidence. One of them has opposed spins and no net moment, and the values are for another.", "This is the lowest state found from nine collinear starts. With the full k-points, and relaxed only where that promised a gain, the best other state, in which the share of Cu–Cu pairs that are opposed is none at 4.93 Å, none at 5.32 Å and all at 8.69 Å, lies within 0.1 meV per Cu of it.", "The electrons with a U may settle in several states, and this is the lowest that a search found in this cell."]}}